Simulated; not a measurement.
{"series": "Fluorite oxides with 6 Sm on cation sites and 3 anion vacancies, in a cell of 32 formula units, stress-free", "what_changes": "the host", "about": "These values are gathered from the members' own records, and the series may have further members that aren't given here. A pair of members is compared in the methods that have both. The methods disagree on it if two put it in opposite orders, each by more than any stated margin, and it's otherwise too close to tell if one is within that margin. Signs are counted likewise. A percentage is null where the mean size is within the margin. Agreement between methods doesn't show that they're right.", "quantities": [{"quantity": "the monoclinic (P2₁/c) phase's energy over the polar phase's, in meV per formula unit"}, {"quantity": "the tetragonal (P4₂/nmc) phase's energy over the polar phase's, in meV per formula unit"}, {"quantity": "the polar phase's gap, in eV", "methods_and_checks": ["DFT, from structures that the learned potential PET-MAD proposed. Each semilocal functional has its own relaxations, and any other method is a single point on those of r²SCAN+rVV10. The gap counts a defect's level. The nearest checks against measurements follow. The HSE06 gap, against a film of Hf0.5Zr0.5O2: 6% too high on 1 value (mark 10%). This met our marks."], "members": [{"member": "Hf0.5Zr0.5O2", "note": "The polar phase isn't kept in LDA. Its own record lists a doubt. The cell that is listed as the polar phase is strongly distorted, and lies 33% of the way to the antipolar phase. Of two searches for the stress-free polar phase, before any neutral vacancy was added, the less distorted cell was kept, which lay 33% of the way to another phase or variant. The other, at 38%, was 26 meV per formula unit lower in r²SCAN+rVV10.", "r²SCAN+rVV10": 4.22, "r²SCAN": 4.26, "PBEsol": 3.75, "HSE06": 5.29}, {"member": "HfO2", "note": "Its own record lists a doubt. The cell that is listed as the polar phase is strongly distorted, and lies 35% of the way to the tetragonal phase.", "r²SCAN+rVV10": 4.26, "r²SCAN": 4.31, "PBEsol": 3.85, "LDA": 3.82, "HSE06": 5.4}, {"member": "ZrO2", "note": "The polar phase isn't kept in LDA. Its own record lists a doubt. The cell that is listed as the polar phase is strongly distorted, and lies 42% of the way to the tetragonal phase.", "r²SCAN+rVV10": 4.01, "r²SCAN": 4.04, "PBEsol": 3.55, "HSE06": 5.08}], "agreement": {"margin": 0.03, "all methods": {"on_each_member's_sign": {"agree": 3, "disagree": 0}, "on_each_pair's_order": {"agree": 3, "disagree": 0}}, "r²SCAN against r²SCAN+rVV10": {"on_each_member's_sign": {"agree": 3, "disagree": 0}, "on_each_pair's_order": {"agree": 3, "disagree": 0}, "mean_difference": 0.04, "mean_absolute_difference_as_percent_of_the_mean_size": 1.0, "mean_absolute_difference_in_changes_between_members_as_percent_of_their_mean_size": 8.0}, "PBEsol against r²SCAN+rVV10": {"on_each_member's_sign": {"agree": 3, "disagree": 0}, "on_each_pair's_order": {"agree": 3, "disagree": 0}, "mean_difference": -0.447, "mean_absolute_difference_as_percent_of_the_mean_size": 10.7, "mean_absolute_difference_in_changes_between_members_as_percent_of_their_mean_size": 24.0}, "HSE06 against r²SCAN+rVV10": {"on_each_member's_sign": {"agree": 3, "disagree": 0}, "on_each_pair's_order": {"agree": 3, "disagree": 0}, "mean_difference": 1.09, "mean_absolute_difference_as_percent_of_the_mean_size": 26.3, "mean_absolute_difference_in_changes_between_members_as_percent_of_their_mean_size": 28.0}}}]}